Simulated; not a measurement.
{"formula": "SrInSn", "space_group": "P-6m2", "property": "Mössbauer parameters", "of": {"nucleus": "119Sn"}, "method": {"name": "r²SCAN", "program": "dft", "known_error": "In our tests its isomer shifts missed 27 measured ones by 0.12 mm/s on average, and its splittings were typically a quarter off, and too large for tin(II)."}, "notes": ["The parameters are for atoms at rest. Velocities are for the γ ray of 23.87 keV. The splitting has the sign of eQVzz, for the excited level's tabulated quadrupole moment Q of −132 mb (Stone, IAEA, INDC(NDS)-0833, 2021).", "The isomer shift is against CaSnO₃ or SnO₂, from the density at the nucleus by a straight line that is fitted to the measured shifts of 27 sites. How well it ranks similar crystals hasn't been tested.", "Spin–orbit coupling is left out, which can move the gradients at and beside In and Sn. In our tests it moved some heavy elements' by next to nothing, and Bi's in Bi₂Se₃ by over half."], "caution": "The crystal's structure or ground state is in some doubt; see the notes after the results.", "structure": {"cell": {"a": 4.826, "c": 4.788}, "sites": [["Sr", "1a", 0, 0, 0], ["In", "1d", "1/3", "2/3", 0.5], ["Sn", "1f", "2/3", "1/3", 0.5]], "relaxed_in": "r²SCAN", "starting_structure": "a guess, made by putting other elements into a known structure and scaling its cell"}, "values": {"sites": {"Sn": {"isomer_shift_mm_per_s": 1.9, "quadrupole_splitting_mm_per_s": 1.0, "Vzz_1e21_V_per_m2": -12.1, "asymmetry": 0, "Vzz_axis": "along c"}}}, "ground_state": {"method": "r²SCAN", "program": "dft", "energy_above_hull_meV_per_atom": 97, "magnetic_order": "none"}, "notes_on_the_results": {"notes": ["By Löwdin's projections, Sn's valence shell holds 1.23 s and 2.91 p electrons, of which the p orbital along the axis of Vzz holds 1.13 electrons, and the two across it 0.89 each on average. These counts move charge from anions to cations, so they compare only between sites with like neighbours, and to about 0.03 electron. In our tests such counts followed large changes of a gradient, but not always those of about 10%. In a few test crystals an s electron was worth about +3.6 mm/s of shift, and a p electron −0.4.", "The remaining notes are on the crystal's structure and ground state.", "The crystal lies 97 meV per atom above another structure of this formula, one built by analogy with a form of SrGaSn, in space group P6_3/mmc."]}, "run_times": {"this_property": ["r²SCAN single point with electric field gradients (3 atoms, 23×23×23 k-mesh): 17 s on 16 vCPUs (Intel Xeon).", "r²SCAN single point with electric field gradients (3 atoms, 17×17×17 k-mesh): 50 s on 4 vCPUs (Intel Xeon).", "r²SCAN single point (3 atoms, 14×14×14 k-mesh): 48 s on 4 vCPUs (Intel Xeon).", "Together these used 11 vCPU-minutes."]}}